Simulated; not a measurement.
{"formula": "Y4C2BiS", "space_group": "P-6m2", "property": "optical response and colour of a metal", "method": {"name": "r²SCAN", "program": "dft", "known_error": "In our tests on 21 metals, its reflectance near 633 nm missed the measured one by 4 percentage points in the median, but by 19 to 28 in copper, TiN and AuAl₂, and in an earlier test by 38 in VN."}, "notes": ["The spectrum is that of independent particles, without local fields or spin–orbit coupling. The free electrons' damping isn't calculated, but taken as 0.1 eV. The transitions between bands are smeared by 0.1 eV, and their lifetimes, which would smooth peaks and dips, are left out.", "A reflectance is a flat surface's at normal incidence, and the colour is that of its mirror reflection in daylight. They and ε are means over polarisations. The film is free-standing and has that mean ε, and the sunlight is AM1.5G. The sphere is far smaller than the wavelength, and a value for a range is a mean over photon energy.", "The lowest plasmon is taken as the first energy at which ε₁ rises through zero with an ε₂ under 2, or under 5 if that zero is sharp. The strongest peak of energy loss can lie far higher. Over 8 eV ε₁ often grazes zero, so the plasmon can be many eV wide, and another zero could have counted. Its energy hasn't been tested against measurement."], "values": {"unscreened_plasma_energy_of_free_electrons_eV": 3.06, "least_unscreened_plasma_energy_over_polarisations_eV": 0.71, "polarisation_of_plasmon_and_onset": "across c", "lowest_plasmon_eV": 15.97, "interband_onset_eV": null, "reflectance_percent": {"450 nm": 38, "550 nm": 40, "633 nm": 40, "650 nm": 41}, "permittivity_at_633_nm": {"ε1": 4.9, "ε2": 9.4}, "interband_ε2": {"0.5 eV": 17, "0.75 eV": 21, "1 eV": 12, "1.25 eV": 6.1, "1.5 eV": 8.0, "2 eV": 9.2, "3 eV": 6.5, "5 eV": 8.0}, "colour_CIELAB": {"L*": 70, "a*": -2, "b*": 4, "C*": 4}, "sunlight_absorbed_by_an_opaque_piece_percent": 57, "daylight_through_a_10_nm_film_percent": 42, "width_of_hyperbolic_range_eV": 0.14, "absorption_of_a_small_sphere_in_water_um2_per_um3": {"400 to 700 nm": 21, "700 to 1350 nm": 7.7}, "mean_interband_ε2_from_800_to_2500_nm": 12}, "structure": {"cell": {"a": 3.701, "c": 14.169}, "sites": [["Y", "2g", 0, 0, 0.3681], ["Y", "2h", "1/3", "2/3", 0.1808], ["C", "2i", "2/3", "1/3", 0.2712], ["Bi", "1a", 0, 0, 0], ["S", "1d", "1/3", "2/3", 0.5]], "relaxed_in": "r²SCAN", "starting_structure": "a calculated one from the Open Quantum Materials Database"}, "ground_state": {"method": "r²SCAN", "program": "dft", "energy_above_hull_meV_per_atom": 37, "magnetic_order": "none"}, "notes_on_the_results": {"notes": ["The free electrons' plasma energy is 3.06 eV (3.7 across c and 0.7 along c). The plasmon is given for light polarised across c, where the crystal conducts best. That polarisation's ε₁ first rises through zero at 0.69 eV, but with an ε₂ of 22 that is too damped to count as a plasmon. The lowest zero that is sharp, or has little loss, is the plasmon at 15.97 eV.", "Up to 8 eV, the mean ε₂ of the transitions between bands has local peaks of 28 at 0.8 eV, 10 at 1.8 eV, 8.6 at 4.8 eV and 7.7 at 6.7 eV. For light polarised across c, the ε₂ of the transitions between bands is already over 1 at 0.3 eV, the lowest energy that is looked at, so no onset is given. A clear window, in which it stays under 1 just above the plasmon, is looked for only where the plasmon lies under 5 eV.", "At 633 nm, depending on the polarisation, it reflects 42% across c and 37% along c, a contrast of 5 points.", "Between 0.5 and 5 eV, a small sphere of it in water absorbs with its most prominent peak at 2.96 eV, where its cross-section for each volume is 32 μm² per μm³ and ε is 0.62 + 5.1i for the polarisation that absorbs most. By 5 eV that cross-section has risen further, to 46. The sphere's plasmon needs ε₁ near −3.5 and a small ε₂.", "From 0.99 eV to 1.13 eV the crystal is hyperbolic: ε₁ is negative for one polarisation and positive for another, and in both larger in size than ε₂. The loss matters least at 1.08 eV, where ε is −13 + 11i across c and 9.9 + 2.9i along c. Its lower end is set by the negative ε₁, and just beyond it ε is −21 + 21i across c. Its upper end is set by the negative ε₁, and just beyond it ε is −8.9 + 9.0i across c."]}, "run_times": {"this_property": ["r²SCAN single point with independent-particle optics (8 atoms, 432 k-points, 106 bands, k·p interpolation between the k-points): 59 s on 4 vCPUs (AMD EPYC)."]}}